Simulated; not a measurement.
{"formula": "SrAg2SnSe4", "space_group": "I222", "property": "lattice thermal conductivity", "of": {"temperature_K": 300}, "method": {"name": "the phonons' Boltzmann equation with three-phonon, four-phonon and isotope scattering, and wave-like tunnelling between branches, on forces from r²SCAN+rVV10", "program": "The DFT code, phono3py 4.13 and FourPhonon 1.3, with our own scripts for the force constants", "known_error": "In our tests near 300 K, some in PBEsol, crystals that were too anharmonic for this method or had imaginary modes came out at 0.3 to 4 times the measured value."}, "notes": ["The crystal is taken as perfectly ordered, and any mixing of its elements on one kind of site, as in a solid solution, would usually lower the conductivity, and greatly if their masses differ widely.", "Wavevectors q are in the reciprocal axes of the conventional cell.", "The values leave out spin–orbit coupling.", "The remaining notes are on the crystal's structure and ground state.", "r²SCAN+rVV10 puts Cu's and Ag's filled d levels too high, so such a compound's gap is typically 0.6 to 1.1 eV too narrow, and can close."], "caution": "Some of these results are doubtful; see the notes after them.", "values": {"conductivity_W_per_m_K": null}, "structure": {"cell": {"a": 7.175, "b": 7.374, "c": 8.004}, "sites": [["Ag", "4i", 0, 0, 0.316], ["Sr", "2b", 0.5, 0, 0], ["Sn", "2d", 0, 0.5, 0], ["Se", "8k", 0.2046, 0.2999, 0.1806]], "relaxed_in": "r²SCAN+rVV10", "starting_structure": "a calculated one, made by putting other elements into a structure from the Materials Project or the Crystallography Open Database and relaxing it with the learned potential PET-OMat"}, "ground_state": {"method": "r²SCAN+rVV10", "program": "dft", "energy_above_hull_meV_per_atom": 10, "magnetic_order": "none"}, "notes_on_the_results": {"notes": ["The conductivity isn't settled, since at 300 K the calculated widths of its phonons are on average 8.1% of their frequencies, and we trust this perturbation theory only up to 8%. Without four-phonon scattering, whose calculated rates are unsure once they are so high, the mean width would be 5.3%. The fitted force constants give no imaginary phonon.", "The solution itself came to 0.50 W/(m K), as a mean over directions. That and the figures below may be far off, and count as no values. In our tests, crystals that were too anharmonic mostly came out at 0.4 to 0.9 times their measured conductivities, but CuI at 4 times. The force constants were fitted to the forces in 178 randomly displaced supercells, without the long-range forces of Born charges, for which the crystal's gap in r²SCAN+rVV10 is too narrow.", "By direction, the solution came to 0.64 W/(m K) along a, 0.44 along b and 0.43 along c.", "The heat capacity is 1.51 MJ/(m³ K). In displacements as large as classical thermal motion's, the cubic forces are 22% of the harmonic ones. The strongest bonds set that figure, which says little of a loosely held atom. Over all the modes, most of which carry little heat, the phonons' widths are on average 8.1% of their frequencies, and would be 5.3% without four-phonon scattering. Four-phonon collisions make 19% of the scattering of those that carry the heat.", "Half of the heat is carried by phonons below 25 cm⁻¹, and nine tenths below 92, in a spectrum that reaches 245 and whose widest gap runs from 204 to 238. Half is carried by free paths of over 7.2 nm, in modes that hold 0.78% of the heat capacity. Half is carried by phonons that are faster than 1.4 km/s, and half by those that live longer than 5.1 ps. These medians follow whichever modes still carry the heat, so more scattering can raise them.", "By frequency, in steps of 20 cm⁻¹ from zero, the shares of the heat are 35, 34, 14, 5, 5 and 3%, with 4% above 120. By branch, counted from the lowest at each wavevector, the first 6 carry 22, 27, 21, 4, 4 and 3%, and the other 18 together 19%.", "These are the 8 modes with the largest shares of the heat on this mesh of 1,458 wavevectors, each with its number of equivalent wavevectors, its frequency, speed and lifetime, and their joint share: branch 3 at q = (1/9, 0, 0), ×2, 20 cm⁻¹, 3.8 km/s, 15 ps, 3.4%; branch 3 at q = (1/9, 0, 1/9), ×4, 24 cm⁻¹, 3.4 km/s, 12 ps, 3.4%; branch 2 at q = (0, 0, 1/9), ×2, 8 cm⁻¹, 1.6 km/s, 100 ps, 3.3%; branch 1 at q = (0, 0, 1/9), ×2, 7 cm⁻¹, 1.5 km/s, 80 ps, 2.4%; branch 3 at q = (1/9, 1/9, 1/9), ×8, 28 cm⁻¹, 3.1 km/s, 5.1 ps, 2.2%; branch 3 at q = (0, 0, 1/9), ×2, 13 cm⁻¹, 2.6 km/s, 22 ps, 2.0%; branch 3 at q = (1/9, 1/9, 0), ×4, 25 cm⁻¹, 3.4 km/s, 6.4 ps, 1.9%; branch 2 at q = (1/9, 1/9, 0), ×4, 11 cm⁻¹, 1.5 km/s, 33 ps, 1.9%. The modes nearest Γ also stand for the longer waves that the mesh misses, so their shares, and those of the lowest frequencies, depend on the mesh. The four-phonon rates are sampled at random, so the lifetime and share of a mode that is scattered mostly that way can be far off.", "It would be 18% higher without four-phonon scattering, 1% higher with one isotope of each element, and the same by relaxation times. Tunnelling between modes gives 33% of it, or 0.16 W/(m K), which is left out of the shares of the heat above. Our own correction for the longest sound waves, which phono3py's mesh samples poorly, gives 9% of the conductivity. In grains of 100 nm, whose walls scatter every phonon, it is 0.45 W/(m K), or 90% as much. That includes 0.17 W/(m K) of tunnelling, which was calculated again with the walls' scattering added to the modes' widths. Of the heat in those grains, tunnelling aside, half is carried below 28 cm⁻¹ and nine tenths below 97, and the lowest three branches carry 64%. With tunnelling, the conductivity within such a grain is 0.58 W/(m K) along a, 0.40 along b and 0.37 along c. Tunnelling isn't calculated again for the mean values without four-phonon scattering and with one isotope of each element, but is held at 0.16 W/(m K).", "By the fitted force constants, the lowest optical mode at Γ is 39 cm⁻¹, moving the atoms mostly along c, with 69% of its kinetic energy on Ag and 18% on Se; and the lowest mode of the waves that double the cell, at q = (0, 1/2, 1/2), is 26 cm⁻¹, moving the atoms mostly along c, with 79% of its kinetic energy on Ag and 14% on Se. Under 40 cm⁻¹ the fit can be off by tens of cm⁻¹, and can hide a weak instability. A mode can be low because its atoms are heavy, so these shares needn't show which atom is held most loosely.", "At 300 K its phonons are strongly damped. Heat then also shifts their frequencies, which is left out, and can change the value by a third or more.", "A separate calculation of its harmonic spectrum, by frozen waves, found no imaginary mode at its own wavevectors."]}, "run_times": {"this_property": ["Drawing of randomly displaced supercells: 1 s on 4 vCPUs (AMD EPYC).", "r²SCAN+rVV10 single point, 182 runs: from 13 s (32 atoms, 16 k-points) to 71 s (40 atoms, 72 k-points) on 16 vCPUs, summing to 82 min.", "phono3py and FourPhonon, phonon Boltzmann transport with three-phonon scattering and randomly sampled four-phonon processes, after a fit of force constants to given forces (8 atoms, 1,458 three-phonon q-points): 7.3 min on 16 vCPUs (AMD EPYC).", "Together these used 24 vCPU-hours."]}}